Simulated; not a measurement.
{"formula": "RbGdSe2", "space_group": "R-3m", "property": "band gap", "method": {"name": "HSE06, without phonons or spin–orbit coupling", "program": "dft", "known_error": "In our tests on 150 semiconductors to which it gave 1 to 4 eV, HSE06 missed the measured gap by 0.3 eV on average, and was up to about 1 eV too narrow in ionic ones."}, "notes": ["Whether the gap is direct is judged in the zone of the magnetic cell, which is twice as large as the crystal's primitive cell and folds its bands.", "HSE06 with spin–orbit coupling isn't set up here for magnets.", "The remaining notes are on the crystal's structure and ground state.", "r²SCAN+rVV10 can choose the wrong magnetic order, or give one to a crystal that really has none."], "values": {"band_gap_eV": 2.74, "gap_type": "indirect", "least_direct_gap_eV": 2.85, "band_gap_with_spin_orbit_eV": null}, "structure": {"cell": {"a": 4.242, "c": 23.685}, "sites": [["Rb", "3a", 0, 0, 0], ["Gd", "3b", 0, 0, 0.5], ["Se", "6c", 0, 0, 0.233]], "relaxed_in": "r²SCAN+rVV10", "starting_structure": "a measured one from the Crystallography Open Database"}, "ground_state": {"method": "r²SCAN+rVV10", "program": "dft", "energy_above_hull_meV_per_atom": 0, "band_gap_eV": 2.28, "magnetic_order": "antiferromagnetic"}, "run_times": {"this_property": ["HSE06 single point with band energies (8 atoms, 36 k-points, bands at 3 k-points, spin-polarised): 32 s on 16 vCPUs (AMD EPYC).", "PBEsol+U single point (8 atoms, 12 k-points, spin-polarised): 6 s on 4 vCPUs (AMD EPYC).", "HSE06 single point (8 atoms, 36 k-points, spin-polarised): 88 s on 16 vCPUs (AMD EPYC).", "Together these used 32 vCPU-minutes."]}}